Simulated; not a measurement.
{"formula": "Bi2SeS2", "space_group": "Immm", "property": "Seebeck coefficient against doping and temperature", "of": {"carriers": "holes"}, "method": {"name": "Boltzmann equation at a constant relaxation time, on HSE06's bands with spin–orbit coupling, as our own script fitted them to its levels and r²SCAN's", "program": "The DFT code and BoltzTraP2 26.3.1", "known_error": "In our tests on 16 doped crystals with gaps under 1 eV in r²SCAN, it missed 66 measured coefficients by 20 μV/K in the median, and nine in ten by under 70."}, "notes": ["BoltzTraP2 interpolated the bands from 522 k-points that symmetry leaves distinct, and misses further points near the edges by about 1 meV.", "Each mass is that of one parabolic band with as many holes and the same conductivity or Seebeck coefficient. Those are of the holes alone, and count the undoped crystal's own among them.", "The values without an axis are for grains of all orientations side by side.", "While one sign of carrier conducts, the coefficient depends on how the relaxation time changes with energy, and not on its length. The second set of values has scattering in proportion to the density of states, which in doped crystals missed measurements by more, nearly always falling short, and sometimes had the wrong sign.", "Doping only moves the Fermi level in the static crystal's bands, which is crude at 10²¹ per cm³. Phonon drag and polarons are left out, and whether the crystal can be so doped or so heated isn't calculated.", "The remaining notes are on the crystal's structure and ground state.", "The ground state's two gaps alone don't show whether spin–orbit coupling has inverted the bands.", "Without spin–orbit coupling, the gap in r²SCAN+rVV10 of a compound of Pb, Bi or Po can be far wider than the real one, as it is in PbTe and Bi₂Te₃.", "With spin–orbit coupling a gap in r²SCAN+rVV10 is usually too narrow, unless the bands are inverted, so it needn't be nearer the real one than the gap without."], "caution": "Some of these results are doubtful; see the notes after them.", "structure": {"cell": {"a": 4.084, "b": 5.56, "c": 12.974}, "sites": [["Bi", "4i", 0, 0, 0.1607], ["Se", "2b", 0, 0.5, 0.5], ["S", "4j", 0.5, 0, 0.3082]], "relaxed_in": "r²SCAN+rVV10", "starting_structure": "a calculated one from the Open Quantum Materials Database"}, "values": {"net_doping_per_cm3": [1e+18, 1e+19, 1e+20, 1e+21], "seebeck_coefficient_microvolt_per_K": {"300 K": [385, 204, 101, 40], "600 K": [324, 343, 187, 70], "900 K": [-19, 235, 244, 95]}, "seebeck_coefficient_with_scattering_by_density_of_states_microvolt_per_K": {"300 K": [305, 122, 3, 20], "600 K": [196, 220, 61, 15], "900 K": [-98, 91, 117, 19]}, "seebeck_coefficient_by_axis_microvolt_per_K": {"a": {"300 K": [397, 215, 105, 61], "600 K": [183, 357, 206, 98], "900 K": [-196, 106, 271, 131]}, "b": {"300 K": [382, 201, 100, 38], "600 K": [372, 341, 185, 64], "900 K": [92, 290, 240, 86]}, "c": {"300 K": [390, 212, 106, 17], "600 K": [201, 337, 177, 54], "900 K": [-192, 91, 228, 93]}}, "conductivity_over_relaxation_time_1e18_per_ohm_m_s": {"300 K": [0.16, 1.5, 11, 54], "600 K": [0.15, 1.0, 8.5, 49], "900 K": [0.87, 1.1, 6.7, 43]}, "conductivity_over_relaxation_time_by_axis_1e18_per_ohm_m_s": {"a": {"300 K": [0.057, 0.55, 4.2, 26], "600 K": [0.072, 0.41, 3.6, 26], "900 K": [0.63, 0.59, 3.1, 24]}, "b": {"300 K": [0.38, 3.5, 24, 120], "600 K": [0.34, 2.4, 19, 110], "900 K": [1.6, 2.3, 15, 95]}, "c": {"300 K": [0.043, 0.41, 3.2, 12], "600 K": [0.05, 0.29, 2.4, 11], "900 K": [0.38, 0.36, 1.8, 10]}}, "undoped_seebeck_coefficient_microvolt_per_K": {"300 K": 39, "600 K": -21, "900 K": -57}, "undoped_seebeck_coefficient_with_scattering_by_density_of_states_microvolt_per_K": {"300 K": -25, "600 K": -92, "900 K": -121}, "undoped_seebeck_coefficient_by_axis_microvolt_per_K": {"a": {"300 K": -176, "600 K": -235, "900 K": -226}, "b": {"300 K": 112, "600 K": 81, "900 K": 55}, "c": {"300 K": -145, "600 K": -200, "900 K": -221}}, "undoped_conductivity_over_relaxation_time_1e18_per_ohm_m_s": {"300 K": 0.00077, "600 K": 0.12, "900 K": 0.88}, "undoped_conductivity_over_relaxation_time_by_axis_1e18_per_ohm_m_s": {"a": {"300 K": 0.00035, "600 K": 0.072, "900 K": 0.66}, "b": {"300 K": 0.0017, "600 K": 0.23, "900 K": 1.6}, "c": {"300 K": 0.00026, "600 K": 0.047, "900 K": 0.39}}, "undoped_carriers_of_each_sign_per_cm3": {"300 K": 2400000000000000.0, "600 K": 5.1e+17, "900 K": 4.8e+18}, "fermi_level_below_the_valence_band_top_eV": {"300 K": [-0.05, 0.02, 0.13, 0.3], "600 K": [-0.17, -0.06, 0.08, 0.29], "900 K": [-0.22, -0.16, 0.02, 0.26]}, "conductivity_mass_in_electron_masses": {"300 K": [0.18, 0.19, 0.27, 0.52], "600 K": [0.27, 0.27, 0.33, 0.57], "900 K": [0.38, 0.39, 0.42, 0.65]}, "seebeck_mass_in_electron_masses": {"300 K": [0.43, 0.46, 0.79, 1.3], "600 K": [0.71, 0.74, 0.93, 1.2], "900 K": [0.95, 0.95, 1.0, 1.1]}, "highest_power_factor_over_relaxation_time_1e10_W_per_m_K2_s": {"300 K": 13, "600 K": 35, "900 K": 51}, "doping_at_that_power_factor_per_cm3": {"300 K": 4e+20, "600 K": 3e+20, "900 K": 4e+20}, "seebeck_coefficient_at_that_power_factor_microvolt_per_K": {"300 K": 67, "600 K": 126, "900 K": 158}, "with_a_coefficient_of_at_least_100_microvolt_per_K": {"highest_power_factor_over_relaxation_time_1e10_W_per_m_K2_s": {"300 K": 11}, "doping_at_that_power_factor_per_cm3": {"300 K": 1e+20}, "seebeck_coefficient_at_that_power_factor_microvolt_per_K": {"300 K": 100}}, "gap_of_these_bands_eV": 0.41}, "ground_state": {"method": "r²SCAN+rVV10", "program": "dft", "energy_above_hull_meV_per_atom": 81, "magnetic_order": "none"}, "notes_on_the_results": {"notes": ["The bands are r²SCAN's, corrected by a fit to HSE06's own levels at 60 k-points. Near the edges the fit misses a point that is left out of it by about 2 meV, on average.", "The bands have a gap of 0.41 eV, against a gap of 0.32 eV in r²SCAN with spin–orbit coupling.", "Within 0.3 eV of their top, the valence bands have maxima at a point near k = (0, 0.56, 0) (2 valleys) and at the zone-boundary point k = (0.5, 0.5, 0) (2 valleys, 0.09 eV lower). Here k is in the reciprocal axes of the conventional cell. Valleys with a barrier of under 15 meV between them count as one.", "The undoped crystal's own electrons and holes change the coefficient by 10 μV/K or more up to 10¹⁸ per cm³ at 600 K and up to 10¹⁹ at 900 K, and the second set's often at heavier doping and lower temperature too. Those values, of which some even have their sign reversed, hang on the gap, and on giving electrons and holes the same relaxation time.", "The undoped values hang on the gap, and the coefficient above all on the assumption that electrons and holes have the same relaxation time. At 300 K the two sets disagree even in its sign, so the bands alone don't settle it. At 300 K they hold only for a perfect crystal, since a real one's defects can outnumber so few carriers.", "The highest power factor is sought among the dopings of 10¹⁷ to 10²¹ per cm³ that give the coefficient the carriers' own sign, and leave the Fermi level within 0.5 eV of the gap. At 300 K its coefficient is under 100 μV/K in size, so the carriers' own conduction of heat would leave a poor thermoelectric.", "The remaining notes are on the crystal's structure and ground state.", "The crystal's relaxation began in space group Pnnm with 10 atoms in the primitive cell, and ended within 0.03 Å of the higher symmetry of space group Immm.", "Another structure of this formula, one built by analogy with a form of Bi₂Te₂Se, in space group R-3m, lies 39 meV per atom below the crystal."]}, "run_times": {"this_property": ["r²SCAN single point, 2 runs (5 atoms): 11 s (64 k-points) and 11 s (243 k-points) on 4 vCPUs (AMD EPYC).", "r²SCAN single point with band energies, 5 runs (5 atoms, 64 k-points): from 8 s (bands at 17 k-points) to 17 s (bands at 98 k-points) on 4 vCPUs (AMD EPYC), summing to 55 s.", "r²SCAN+SOC single point with band energies, 5 runs (5 atoms, 64 k-points): from 6 s (bands at 50 k-points) to 31 s (bands at 163 k-points) on 16 vCPUs, summing to 65 s.", "r²SCAN+SOC single point with band energies, 2 runs (5 atoms, 64 k-points): 14 s (bands at 15 k-points) and 15 s (bands at 17 k-points) on 4 vCPUs (Intel Xeon).", "Gaussian-process model of a hybrid's correction to the bands, 3 runs: 1 s each on 4 vCPUs (Intel Xeon), summing to 3 s.", "HSE06+SOC single point with band energies, 2 runs (5 atoms, 48 k-points, light settings): 32 s (bands at 25 k-points) and 33 s (bands at 20 k-points) on 16 vCPUs (AMD EPYC).", "BoltzTraP2, band interpolation and Boltzmann transport (5 atoms, 5 bands, 522 irreducible k-points): 15 s on 4 vCPUs (Intel Xeon).", "BoltzTraP2, band interpolation and search for valleys (5 atoms, 5 bands, 522 irreducible k-points): 13 s on 4 vCPUs (Intel Xeon).", "Together these used 44 vCPU-minutes."]}}